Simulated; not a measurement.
{"formula": "KBeP3O9", "space_group": "P2_12_12_1", "property": "lattice thermal conductivity", "of": {"temperature_K": 300}, "method": {"name": "the phonons' Boltzmann equation with three-phonon, four-phonon and isotope scattering, and wave-like tunnelling between branches, on forces from r²SCAN", "program": "The DFT code, and phono3py 4.13, with our own scripts for the force constants, the four-phonon rates and the isotopes' scattering", "known_error": "In our test of r²SCAN near 300 K on 44 crystals that are bonded in three dimensions, it lay typically 13% above single crystals' measured values and 50% above polycrystals', and one in ten was off by a factor of 2. Our first tests had four-phonon rates from the quartic constants alone. With this record's method, on r²SCAN's or r²SCAN+rVV10's forces from the DFT code, 68 crystals' conductivities near 300 K lay a median of 12% above their measured values, and missed them by a factor of 1.3 on average. Most of those have no molecular ion."}, "notes": ["The conductivity is a mean over directions, for the perfect lattice as it is at 0 K, whether or not that survives to this temperature.", "The force constants were fitted to the forces in 70 randomly displaced supercells, with Born charges found by perturbation theory with r²SCAN.", "The strongest bonds set the cubic forces' share, which says little of a loosely held atom.", "The carriers' medians are weighted by the heat that each mode carries, and that of the free path needn't be the product of the other two. These medians follow whichever modes still carry the heat, so more scattering can raise them.", "Branches are counted from the lowest at each wavevector.", "The phonons' mesh has 75 wavevectors, and a listed mode's share of the heat is that of all its equivalent wavevectors together. The modes nearest Γ also stand for the longer waves that the mesh misses, so their shares, and those of the lowest frequencies, depend on the mesh.", "Tunnelling between branches is in the conductivity, and is left out of the shares of the heat and of the medians.", "An element's sites are numbered in the order in which the structure lists them.", "Wavevectors q are in the reciprocal axes of the conventional cell.", "The remaining notes are on the crystal's structure and ground state.", "The gap in r²SCAN is typically 20 to 30% too narrow, by our tests."], "structure": {"cell": {"a": 7.864, "b": 8.609, "c": 11.447}, "sites": [["K", "4a", 0.0021, 0.202, 0.0693], ["Be", "4a", 0.1803, 0.2921, 0.3726], ["P", "4a", 0.1809, 0.5043, 0.703], ["P", "4a", 0.1901, 0.9962, 0.7992], ["P", "4a", 0.1916, 0.7946, 0.1178], ["O", "4a", 0.0032, 0.9233, 0.8006], ["O", "4a", 0.0144, 0.8566, 0.1263], ["O", "4a", 0.1859, 0.0787, 0.6724], ["O", "4a", 0.1909, 0.1398, 0.2883], ["O", "4a", 0.2027, 0.6505, 0.2037], ["O", "4a", 0.2038, 0.57, 0.8231], ["O", "4a", 0.2143, 0.6005, 0.5992], ["O", "4a", 0.2171, 0.1112, 0.8928], ["O", "4a", 0.2398, 0.2454, 0.5016]], "relaxed_in": "r²SCAN", "starting_structure": "a measured one from the Crystallography Open Database"}, "values": {"conductivity_W_per_m_K": 1.5, "conductivity_by_axis_W_per_m_K": {"a": 1.6, "b": 1.7, "c": 1.1}, "isotopically_pure_conductivity_W_per_m_K": 1.5, "conductivity_in_100_nm_grains_W_per_m_K": 1.3, "conductivity_by_axis_within_one_100_nm_grain_W_per_m_K": {"a": 1.6, "b": 1.5, "c": 0.97}, "frequency_below_which_heat_is_carried_in_100_nm_grains_cm-1": {"50%": 81, "90%": 507}, "percent_of_heat_by_the_lowest_three_branches_in_100_nm_grains": 37, "lattice_thermal_diffusivity_mm2_per_s": 0.79, "isochoric_heat_capacity_MJ_per_m3_K": 1.84, "heat_carriers": {"median_free_path_nm": null, "median_speed_km_per_s": 1.9, "median_lifetime_ps": null, "percent_of_heat_capacity_that_carries_half_the_heat": null}, "frequency_below_which_heat_is_carried_cm-1": {"50%": 64, "90%": 470}, "percent_of_heat_by_frequency_cm-1": {"0 to 100": 61, "100 to 200": 12, "200 to 300": 7, "300 to 400": 4, "400 to 500": 6, "500 to 600": 4, "over 600": 5}, "percent_of_heat_by_branch": {"1": 14, "2": 19, "3": 9, "4": 8, "5": 3, "6": 2, "7 to 168": 45}, "modes_that_carry_the_most_heat": [{"branch": 2, "at": "q = (0, 1/5, 0)", "equivalent_wavevectors": 2, "frequency_cm-1": 30, "speed_km_per_s": 3.8, "lifetime_ps": null, "percent_of_heat": null}, {"branch": 1, "at": "q = (0, 1/5, 0)", "equivalent_wavevectors": 2, "frequency_cm-1": 26, "speed_km_per_s": 3.1, "lifetime_ps": null, "percent_of_heat": null}, {"branch": 4, "at": "q = (1/5, 0, 0)", "equivalent_wavevectors": 2, "frequency_cm-1": 53, "speed_km_per_s": 5.6, "lifetime_ps": null, "percent_of_heat": null}, {"branch": 2, "at": "q = (0, 0, 1/3)", "equivalent_wavevectors": 2, "frequency_cm-1": 35, "speed_km_per_s": 3.4, "lifetime_ps": null, "percent_of_heat": null}, {"branch": 3, "at": "q = (0, 1/5, 1/3)", "equivalent_wavevectors": 4, "frequency_cm-1": 46, "speed_km_per_s": 3.4, "lifetime_ps": null, "percent_of_heat": null}, {"branch": 2, "at": "q = (1/5, 1/5, 0)", "equivalent_wavevectors": 4, "frequency_cm-1": 38, "speed_km_per_s": 2.9, "lifetime_ps": null, "percent_of_heat": null}, {"branch": 1, "at": "q = (0, 0, 1/3)", "equivalent_wavevectors": 2, "frequency_cm-1": 29, "speed_km_per_s": 2.1, "lifetime_ps": null, "percent_of_heat": null}, {"branch": 3, "at": "q = (0, 1/5, 0)", "equivalent_wavevectors": 2, "frequency_cm-1": 35, "speed_km_per_s": 3.6, "lifetime_ps": null, "percent_of_heat": null}], "heat_capacity_weighted_anharmonic_linewidth_percent_of_frequency": 2.3, "cubic_forces_at_classical_thermal_displacements_percent_of_harmonic": 13, "four_phonon_percent_of_heat_carrying_phonons_scattering": 13, "tunnelling_percent_of_conductivity": 33}, "ground_state": {"method": "r²SCAN", "program": "dft", "energy_above_hull_meV_per_atom": 0, "magnetic_order": "none"}, "notes_on_the_results": {"notes": ["The isotopes' scattering is by Tamura's formula, with each atom's density of modes from our own sum over 5,952 wavevectors, in place of phono3py's widths.", "The four-phonon rates are our own sum of the golden rule. Beside the quartic constants, their amplitude has the cubic ones in second order, which cancel much of the quartic term where stiff bonds swing.", "Resonances, which the three-phonon rates already count, are subtracted from the four-phonon ones, and a rate that then falls below zero is set to zero.", "The conductivity may not be converged, since the mesh of phonons has only 75 wavevectors.", "In a piezoelectric crystal single modes' lifetimes are sensitive to the dynamical quadrupoles, which are left out. So the listed modes have no lifetimes or shares of the heat, and only the speed is given for the carriers.", "The conductivity would be 10% higher without four-phonon scattering, and unchanged in the relaxation-time approximation.", "Our own correction for the longest sound waves, which phono3py's mesh samples poorly, gives 10% of the conductivity.", "The grains' walls are taken to scatter every phonon. The conductivity in grains includes 0.49 W/(m K) of tunnelling, which was calculated again with the walls' scattering added to the modes' widths. The values by axis within one grain include tunnelling.", "Tunnelling isn't calculated again for the mean values without four-phonon scattering and with one isotope of each element, but is held at 0.49 W/(m K).", "By the fitted force constants, the lowest optical mode at Γ is 53 cm⁻¹, with 43% of its kinetic energy on O, 29% on K and 27% on P (12% on P2); and the lowest mode of the waves that double the cell, at q = (0, 0, 1/2), is 37 cm⁻¹, moving the atoms mostly along b, with 48% of its kinetic energy on O, 30% on P (12% on P2 and 11% on P1) and 20% on K. Under 40 cm⁻¹ the fit can be off by tens of cm⁻¹, and can hide a weak instability. A mode can be low because its atoms are heavy, so these shares needn't show which atom is held most loosely.", "A separate calculation of its harmonic spectrum, by frozen waves, found no imaginary mode at its own wavevectors."]}, "run_times": {"this_property": ["Drawing of randomly displaced supercells: 8 s on 4 vCPUs (AMD EPYC).", "r²SCAN single point, 74 runs: from 6 s (168 atoms, 1 k-point) to 2.4 min (280 atoms, 2 k-points) on 16 vCPUs, summing to 27 min.", "r²SCAN DFPT permittivity and Born charges with their ground state (56 atoms, 18 k-points, further k-points of its own for the field's response): 42 s on 16 vCPUs (Intel Xeon).", "phono3py and our own script, phonon Boltzmann transport with three-phonon scattering and randomly sampled four-phonon processes, after a fit of force constants to given forces (56 atoms, 75 three-phonon q-points): 27 min on 60 vCPUs (AMD EPYC).", "Together these used 34 vCPU-hours."]}}